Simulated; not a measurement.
{"formula": "Zr2PtP", "space_group": "P2_1/m", "property": "electric field gradients and quadrupole couplings", "method": {"name": "r²SCAN", "program": "dft", "known_error": "In our tests on 74 crystals, 83 quadrupole couplings of various elements lay typically 10% from the measured ones, and within 25% four times in five, though small ones can be far off."}, "notes": ["The gradients are for atoms at rest. Vzz is the tensor's principal value of largest size. A coupling is the size of eQVzz/h, for the isotope's tabulated quadrupole moment Q (Stone, IAEA, INDC(NDS)-0833, 2021). A site's number counts its element's sites in the structure's order.", "Spin–orbit coupling is left out, which can move the gradients at and beside Pt. In our tests it moved some heavy elements' by next to nothing, and Bi's in Bi₂Se₃ by over half."], "caution": "Some of these results are doubtful; see the notes after them.", "structure": {"cell": {"a": 5.382, "b": 3.759, "c": 7.7, "beta": 109.77}, "sites": [["Zr", "2e", 0.2159, 0.25, 0.4204], ["Zr", "2e", 0.7227, 0.25, 0.9332], ["Pt", "2e", 0.6364, 0.25, 0.2982], ["P", "2e", 0.1229, 0.25, 0.7978]], "relaxed_in": "r²SCAN", "starting_structure": "a calculated one from the Alexandria database"}, "values": {"sites": {"Zr1": {"Vzz_1e21_V_per_m2": -3.05, "asymmetry": 0.32, "Vzz_axis": "along a", "isotope": "91Zr", "quadrupole_coupling_size_MHz": 13.0, "highest_NQR_line_MHz": 3.82}, "Zr2": {"Vzz_1e21_V_per_m2": -2.78, "asymmetry": 0.82, "Vzz_axis": "along b", "isotope": "91Zr", "quadrupole_coupling_size_MHz": 11.8, "highest_NQR_line_MHz": 3.23}, "Pt": {"Vzz_1e21_V_per_m2": null}, "P": {"Vzz_1e21_V_per_m2": -2.36, "asymmetry": 0.77}}}, "ground_state": {"method": "r²SCAN", "program": "dft", "energy_above_hull_meV_per_atom": 88, "magnetic_order": "none"}, "notes_on_the_results": {"notes": ["In 10²¹ V/m², Vzz comes out as +18.6 (asymmetry 0.98) at Pt. That isn't given as a value, since it's what is left of large parts that cancel, on which our codes have disagreed.", "At P, a coarser mesh of k-points may change the gradient by up to a quarter, or by 0.04 × 10²¹ V/m² where it is small.", "Where the asymmetry is near 1, Vzz's sign and axis say little."]}, "run_times": {"this_property": ["r²SCAN single point with electric field gradients, 2 runs (8 atoms): 15 s (1,296 k-points) and 48 s (2,574 k-points) on 16 vCPUs."]}}